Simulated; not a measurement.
{"material": "Sr on 6H-SiC(000-1)", "family": "contacts to silicon carbide", "design": {"semiconductor": "6H-SiC", "face": "(000-1)", "contact": "Sr"}, "name": "Sr on 6H-SiC(000-1)", "semiconductor": "6H-SiC", "semiconductor_face": "(000-1)", "contact": "Sr", "contact_structure": "fcc", "contact_space_group": "Fm-3m", "spin": "none, so any magnetic order is left out", "terminating_element": null, "segregated_element": null, "method": "Periodic cells of alternating semiconductor and contact, each with two interfaces and its own orientation of the contact, which takes the strain. The learned potential PET-MAD chose each cell's endings and arrangement. Our DFT code then relaxed all but the semiconductor's middle in r²SCAN (PAW, 480 eV). A barrier joins r²SCAN's Fermi level to the bulk's HSE06 band edges through the electrostatic potential in that middle, with spin–orbit coupling in the valence edge. It is the named face's, and the interface energy is the mean of that face's and the opposite one's. The interface energy is against the bulk semiconductor and the strained contact, whose strain energy is the learned potential's, at the chemical potentials given, which are in the middle of any range that is left free, and against the pure element for any added atoms. That with no reservoir has each cell at the potentials that favour it least, of those that the two crystals allow. A relaxation has settled once its forces are under 0.12 eV/Å and the next step promises under 0.03 eV, or once they are under 0.35 eV/Å and two steps have gained under 0.03 eV.", "check_against_measurements": {"summary": "This method failed its comparison with measurements on such contacts. Against 8 published barriers of cleanly laid or reacted contacts on bare 6H-SiC, it was 0.39 eV off (root mean square), and 0.18 eV too high on average. Seven more, on oxygen-covered 3C-SiC, were 0.71 eV too low. Over all 15, the difference between two contacts was 0.51 eV off, which is worse than the 0.41 eV of predicting none, and had the right sign in only 12 of 23 pairs that differ by 0.2 eV or more. Most compounds, and interface energies, are unchecked. The calculated gaps are 0.11 to 0.14 eV under the measured ones in Hara's thesis (Kyoto University). So these values are this method's, and aren't known to be a real contact's.", "properties": {}}, "notes": ["on this polar face the barrier is rough, as the potential's slope in the semiconductor's middle is followed in a straight line to the face", "every interface is clean and at 0 K; the search lets the outer 3 to 4 Å of each crystal mix, which for a reactive metal can take up most or all of the contact, as that may be only 11 Å thick", "the search is short and can miss the lowest arrangement, and the barriers have no image lowering or band bending", "the k-mesh is shifted to leave out the zone's centre, so states at a band's very edge aren't sampled; a negative barrier means that the Fermi level lies in the band, and its size is rough", "VASP supplied the band edges' small steps from the k-mesh to the true extrema, and the spin–orbit shift", "the search could add or remove outer atoms, so the element that meets the contact needn't be the one that usually ends this face"], "caution": "Some of these results are doubtful; see the notes after them.", "electron_barrier_eV": 2.63, "hole_barrier_eV": 0.28, "hse06_band_gap_eV": 2.91, "interface_energy_J_per_m2": 1.29, "interface_energy_with_no_reservoir_J_per_m2": 1.36, "values_are": "means over the cells", "cells_without_a_result": 0, "barrier_standard_error_eV": 0.19, "barrier_standard_error_is": "from the 0.27 eV by which such a contact's cells usually scatter", "chemical_potentials_against_the_elements_eV": {"Si": -0.36, "C": -0.36, "Sr": 0.0}, "cells": [{"contact_face": "(111)", "contact_strains_percent": [-5.7, -5.7], "area_angstrom2": 57.4, "formula": "C63Si65Sr19", "electron_barrier_eV": 2.61, "hole_barrier_eV": 0.3, "interface_energy_J_per_m2": 1.22, "rough_electron_barrier_at_the_opposite_face_eV": 1.39, "k_mesh": [4, 4, 1], "largest_force_eV_per_angstrom": 0.177, "relaxation_settled": true, "thickest_mixed_layer_angstrom": 1.5, "contact_atoms": 19, "contact_atoms_over_3.6_angstrom_from_the_semiconductors": 9, "structure_from_the_learned_potential": {"lattice_angstrom": [[6.153, 5.329, 0.0], [-7.692, 2.664, 0.0], [-0.655, 2.144, 40.13]], "species": ["Si", "Sr", "Sr", "Sr", "Si", "Si", "Si", "Si", "Si", "Si", "Si", "Si", "C", "C", "C", "C", "C", "C", "C", "Si", "Si", "Si", "Si", "Si", "Si", "Si", "C", "C", "C", "C", "C", "C", "C", "Si", "Si", "Si", "Si", "Si", "Si", "Si", "C", "C", "C", "C", "C", "C", "C", "Si", "Si", "Si", "Si", "Si", "Si", "Si", "C", "C", "C", "C", "C", "C", "C", "Si", "Si", "Si", "Si", "Si", "Si", "Si", "C", "C", "C", "C", "C", "C", "C", "Si", "Si", "Si", "Si", "Si", "Si", "Si", "C", "C", "C", "C", "C", "C", "C", "Si", "Si", "Si", "Si", "Si", "Si", "Si", "C", "C", "C", "C", "C", "C", "C", "Si", "Si", "Si", "Si", "Si", "Si", "Si", "C", "C", "C", "C", "C", "C", "C", "Si", "Si", "Si", "Si", "Si", "Si", "Si", "C", "C", "C", "C", "C", "C", "C", "Sr", "Sr", "Sr", "Sr", "Sr", "Sr", "Sr", "Sr", "Sr", "Sr", "Sr", "Sr", "Sr", "Sr", "Sr", "Sr"], "cartesian_positions_angstrom": [[-3.065, 3.57, -14.494], [3.738, 5.916, -13.139], [1.712, 1.858, -13.142], [-0.802, 5.606, -13.139], [-3.077, 3.565, -12.169], [1.537, 4.445, -10.504], [4.621, 4.425, -10.474], [-0.02, 1.782, -10.476], [0.012, 7.123, -10.473], [-3.087, 1.854, -10.294], [-1.602, 4.399, -10.293], [-4.547, 4.41, -10.294], [-1.536, 6.212, -9.813], [-1.548, 0.893, -9.814], [-6.15, 3.562, -9.812], [3.078, 3.55, -9.807], [-0.007, 3.557, -9.806], [1.54, 6.225, -9.805], [-3.078, 3.555, -9.543], [0.002, 3.551, -7.893], [3.079, 3.557, -7.893], [1.534, 6.22, -7.892], [-1.535, 6.218, -7.894], [-6.152, 3.557, -7.892], [-1.541, 0.888, -7.894], [-3.076, 3.554, -7.729], [-7.691, 2.666, -7.287], [1.54, 2.668, -7.274], [3.074, 5.331, -7.274], [0.001, 5.328, -7.274], [-1.516, 2.652, -7.229], [-4.637, 2.654, -7.228], [-3.075, 5.356, -7.23], [-4.627, 2.659, -5.337], [-3.074, 5.344, -5.338], [-1.524, 2.657, -5.337], [0.001, 5.328, -5.362], [0.001, 0.001, -5.367], [1.542, 2.667, -5.362], [3.076, 5.331, -5.362], [-6.16, 3.557, -4.724], [3.074, 3.557, -4.723], [-3.076, 3.553, -4.726], [-1.531, 6.222, -4.724], [-1.537, 0.881, -4.724], [0.006, 3.554, -4.723], [1.538, 6.212, -4.723], [-6.153, 3.553, -2.831], [3.077, 3.553, -2.831], [-3.077, 3.553, -2.831], [-1.538, 6.217, -2.831], [-1.538, 0.888, -2.831], [0.0, 3.553, -2.831], [1.538, 6.217, -2.831], [0.0, 1.776, -2.204], [1.538, 4.441, -2.204], [-4.615, 4.441, -2.204], [4.615, 4.441, -2.204], [-3.077, 1.776, -2.204], [-1.538, 4.441, -2.204], [0.0, 7.105, -2.204], [0.0, 1.776, -0.317], [1.538, 4.441, -0.317], [-4.615, 4.441, -0.317], [4.615, 4.441, -0.317], [-3.077, 1.776, -0.317], [-1.538, 4.441, -0.317], [0.0, 7.105, -0.317], [-4.615, 2.664, 0.307], [-3.077, 5.329, 0.307], [-1.538, 2.664, 0.307], [0.0, 5.329, 0.307], [0.0, 0.0, 0.307], [1.538, 2.664, 0.307], [3.077, 5.329, 0.307], [-4.615, 2.664, 2.2], [-3.077, 5.329, 2.2], [-1.538, 2.664, 2.2], [0.0, 5.329, 2.2], [0.0, 0.0, 2.2], [1.538, 2.664, 2.2], [3.077, 5.329, 2.2], [0.0, 1.776, 2.831], [1.538, 4.441, 2.831], [-4.615, 4.441, 2.831], [4.615, 4.441, 2.831], [-3.077, 1.776, 2.831], [-1.538, 4.441, 2.831], [0.0, 7.105, 2.831], [0.0, 1.774, 4.728], [1.541, 4.439, 4.728], [-4.613, 4.437, 4.728], [4.618, 4.438, 4.73], [-3.074, 1.774, 4.736], [-1.538, 4.44, 4.73], [0.002, 7.1, 4.73], [-6.155, 3.549, 5.342], [3.08, 3.548, 5.343], [-3.075, 3.554, 5.35], [-1.537, 6.215, 5.351], [-1.534, 0.883, 5.35], [0.002, 3.552, 5.343], [1.538, 6.212, 5.35], [-6.155, 3.539, 7.247], [-0.006, 3.556, 7.247], [3.087, 3.55, 7.247], [-1.537, 6.213, 7.264], [1.531, 6.212, 7.262], [-1.532, 0.878, 7.262], [-3.073, 3.556, 7.262], [-4.618, 2.665, 7.833], [3.075, 5.319, 7.833], [-1.532, 2.661, 7.833], [1.539, 2.66, 7.828], [-0.013, 5.322, 7.872], [-1.529, 7.979, 7.872], [-3.071, 5.337, 7.872], [1.54, 2.66, 9.729], [-4.594, 2.678, 9.769], [-1.532, 2.635, 9.768], [3.053, 5.332, 9.768], [0.0, 5.302, 9.832], [-7.67, 2.669, 9.832], [-3.094, 5.338, 9.832], [-1.541, 0.888, 10.329], [1.545, 6.214, 10.33], [-3.077, 3.543, 10.329], [0.0, 3.526, 10.419], [-6.132, 3.558, 10.42], [3.059, 3.561, 10.422], [-1.537, 6.213, 10.54], [-1.825, 4.015, 12.399], [0.511, 7.059, 12.399], [4.393, 4.905, 12.402], [1.538, 2.66, 12.499], [-0.748, 2.172, 16.328], [-4.577, 3.553, 16.316], [2.298, 4.877, 16.323], [-1.518, 6.196, 16.358], [-3.046, 1.768, 19.841], [-6.902, 3.065, 19.87], [0.047, 4.408, 19.878], [-3.827, 5.741, 19.846], [0.911, 6.607, 23.351], [4.609, 5.272, 23.417], [-2.104, 4.05, 23.435], [1.719, 2.478, 23.448]]}, "structure_relaxed_in_r2scan": {"lattice_angstrom": [[6.153, 5.329, 0.0], [-7.692, 2.664, 0.0], [-0.682, 2.178, 40.147]], "species": ["Si", "Sr", "Sr", "Sr", "Si", "Si", "Si", "Si", "Si", "Si", "Si", "Si", "C", "C", "C", "C", "C", "C", "C", "Si", "Si", "Si", "Si", "Si", "Si", "Si", "C", "C", "C", "C", "C", "C", "C", "Si", "Si", "Si", "Si", "Si", "Si", "Si", "C", "C", "C", "C", "C", "C", "C", "Si", "Si", "Si", "Si", "Si", "Si", "Si", "C", "C", "C", "C", "C", "C", "C", "Si", "Si", "Si", "Si", "Si", "Si", "Si", "C", "C", "C", "C", "C", "C", "C", "Si", "Si", "Si", "Si", "Si", "Si", "Si", "C", "C", "C", "C", "C", "C", "C", "Si", "Si", "Si", "Si", "Si", "Si", "Si", "C", "C", "C", "C", "C", "C", "C", "Si", "Si", "Si", "Si", "Si", "Si", "Si", "C", "C", "C", "C", "C", "C", "C", "Si", "Si", "Si", "Si", "Si", "Si", "Si", "C", "C", "C", "C", "C", "C", "C", "Sr", "Sr", "Sr", "Sr", "Sr", "Sr", "Sr", "Sr", "Sr", "Sr", "Sr", "Sr", "Sr", "Sr", "Sr", "Sr"], "cartesian_positions_angstrom": [[-3.085, 3.527, -14.53], [3.75, 5.949, -13.049], [1.738, 1.852, -13.058], [-0.858, 5.63, -13.064], [-3.079, 3.555, -12.141], [1.539, 4.443, -10.53], [4.62, 4.412, -10.51], [-0.026, 1.786, -10.507], [0.018, 7.125, -10.501], [-3.091, 1.856, -10.278], [-1.596, 4.394, -10.28], [-4.542, 4.417, -10.276], [-1.536, 6.211, -9.818], [-1.549, 0.889, -9.824], [-6.148, 3.562, -9.82], [3.079, 3.55, -9.799], [-0.004, 3.553, -9.803], [1.54, 6.224, -9.802], [-3.075, 3.556, -9.538], [0.004, 3.55, -7.891], [3.078, 3.559, -7.89], [1.533, 6.218, -7.89], [-1.538, 6.215, -7.898], [-6.15, 3.558, -7.899], [-1.542, 0.89, -7.902], [-3.076, 3.555, -7.725], [-7.691, 2.666, -7.29], [1.541, 2.666, -7.268], [3.075, 5.333, -7.27], [-0.002, 5.327, -7.27], [-1.519, 2.653, -7.228], [-4.634, 2.656, -7.227], [-3.076, 5.353, -7.227], [-4.628, 2.658, -5.341], [-3.076, 5.344, -5.34], [-1.526, 2.657, -5.341], [0.0, 5.328, -5.361], [0.0, 0.001, -5.367], [1.54, 2.665, -5.361], [3.076, 5.331, -5.362], [-6.159, 3.556, -4.727], [3.073, 3.557, -4.725], [-3.076, 3.553, -4.728], [-1.533, 6.221, -4.728], [-1.537, 0.882, -4.727], [0.005, 3.554, -4.725], [1.537, 6.213, -4.725], [-6.153, 3.553, -2.831], [3.077, 3.553, -2.831], [-3.077, 3.553, -2.831], [-1.538, 6.217, -2.831], [-1.538, 0.888, -2.831], [0.0, 3.553, -2.831], [1.538, 6.217, -2.831], [0.0, 1.776, -2.204], [1.538, 4.441, -2.204], [-4.615, 4.441, -2.204], [4.615, 4.441, -2.204], [-3.077, 1.776, -2.204], [-1.538, 4.441, -2.204], [0.0, 7.105, -2.204], [0.0, 1.776, -0.317], [1.538, 4.441, -0.317], [-4.615, 4.441, -0.317], [4.615, 4.441, -0.317], [-3.077, 1.776, -0.317], [-1.538, 4.441, -0.317], [0.0, 7.105, -0.317], [-4.615, 2.664, 0.307], [-3.077, 5.329, 0.307], [-1.538, 2.664, 0.307], [0.0, 5.329, 0.307], [0.0, 0.0, 0.307], [1.538, 2.664, 0.307], [3.077, 5.329, 0.307], [-4.615, 2.664, 2.2], [-3.077, 5.329, 2.2], [-1.538, 2.664, 2.2], [0.0, 5.329, 2.2], [0.0, 0.0, 2.2], [1.538, 2.664, 2.2], [3.077, 5.329, 2.2], [0.0, 1.776, 2.831], [1.538, 4.441, 2.831], [-4.615, 4.441, 2.831], [4.615, 4.441, 2.831], [-3.077, 1.776, 2.831], [-1.538, 4.441, 2.831], [0.0, 7.105, 2.831], [-0.002, 1.776, 4.725], [1.541, 4.441, 4.725], [-4.614, 4.437, 4.725], [4.616, 4.44, 4.727], [-3.077, 1.775, 4.73], [-1.539, 4.439, 4.727], [0.002, 7.102, 4.727], [-6.156, 3.55, 5.341], [3.079, 3.548, 5.341], [-3.077, 3.553, 5.351], [-1.538, 6.216, 5.35], [-1.536, 0.887, 5.351], [0.002, 3.554, 5.34], [1.538, 6.214, 5.351], [-6.157, 3.545, 7.238], [-0.003, 3.555, 7.238], [3.083, 3.549, 7.237], [-1.54, 6.215, 7.259], [1.531, 6.213, 7.253], [-1.533, 0.879, 7.253], [-3.074, 3.559, 7.253], [-4.619, 2.666, 7.835], [3.076, 5.32, 7.834], [-1.533, 2.664, 7.834], [1.539, 2.662, 7.836], [-0.011, 5.324, 7.872], [-1.53, 7.984, 7.874], [-3.074, 5.338, 7.874], [1.539, 2.664, 9.713], [-4.601, 2.689, 9.746], [-1.524, 2.637, 9.746], [3.05, 5.326, 9.745], [-0.008, 5.296, 9.808], [-7.663, 2.672, 9.81], [-3.099, 5.348, 9.809], [-1.542, 0.889, 10.3], [1.541, 6.216, 10.292], [-3.078, 3.546, 10.297], [0.002, 3.524, 10.413], [-6.133, 3.565, 10.413], [3.054, 3.56, 10.416], [-1.539, 6.214, 10.513], [-1.819, 4.043, 12.341], [0.476, 7.047, 12.337], [4.425, 4.872, 12.339], [1.541, 2.657, 12.462], [-0.671, 2.15, 16.32], [-4.539, 3.547, 16.243], [2.368, 4.838, 16.268], [-1.478, 6.185, 16.26], [-3.01, 1.72, 19.869], [-6.901, 3.053, 19.861], [0.102, 4.375, 19.857], [-3.796, 5.766, 19.753], [0.821, 6.599, 23.482], [4.563, 5.276, 23.449], [-2.195, 4.064, 23.41], [1.693, 2.547, 23.437]]}}, {"contact_face": "(111)", "contact_strains_percent": [7.0, 7.0], "area_angstrom2": 73.8, "formula": "C81Si82Sr21", "electron_barrier_eV": 2.64, "hole_barrier_eV": 0.27, "interface_energy_J_per_m2": 1.36, "rough_electron_barrier_at_the_opposite_face_eV": 1.25, "k_mesh": [4, 4, 1], "largest_force_eV_per_angstrom": 0.083, "relaxation_settled": true, "thickest_mixed_layer_angstrom": 0.0, "contact_atoms": 21, "contact_atoms_over_3.6_angstrom_from_the_semiconductors": 12, "structure_from_the_learned_potential": {"lattice_angstrom": [[9.23, 0.0, 0.0], [4.615, 7.993, 0.0], [2.026, 0.311, 39.629]], "species": ["Sr", "Sr", "Sr", "Sr", "Si", "Si", "Si", "Si", "Si", "Si", "Si", "Si", "Si", "Si", "C", "C", "C", "C", "C", "C", "C", "C", "C", "Si", "Si", "Si", "Si", "Si", "Si", "Si", "Si", "Si", "C", "C", "C", "C", "C", "C", "C", "C", "C", "Si", "Si", "Si", "Si", "Si", "Si", "Si", "Si", "Si", "C", "C", "C", "C", "C", "C", "C", "C", "C", "Si", "Si", "Si", "Si", "Si", "Si", "Si", "Si", "Si", "C", "C", "C", "C", "C", "C", "C", "C", "C", "Si", "Si", "Si", "Si", "Si", "Si", "Si", "Si", "Si", "C", "C", "C", "C", "C", "C", "C", "C", "C", "Si", "Si", "Si", "Si", "Si", "Si", "Si", "Si", "Si", "C", "C", "C", "C", "C", "C", "C", "C", "C", "Si", "Si", "Si", "Si", "Si", "Si", "Si", "Si", "Si", "C", "C", "C", "C", "C", "C", "C", "C", "C", "Si", "Si", "Si", "Si", "Si", "Si", "Si", "Si", "Si", "C", "C", "C", "C", "C", "C", "C", "C", "C", "Si", "Si", "Si", "Si", "Si", "Si", "Si", "Si", "Si", "C", "C", "C", "C", "C", "C", "C", "C", "C", "Sr", "Sr", "Sr", "Sr", "Sr", "Sr", "Sr", "Sr", "Sr", "Sr", "Sr", "Sr", "Sr", "Sr", "Sr", "Sr", "Sr"], "cartesian_positions_angstrom": [[3.126, 3.607, -13.135], [7.936, 3.258, -13.068], [5.09, 7.729, -13.065], [10.217, 7.871, -13.06], [7.688, 6.234, -12.18], [3.081, 1.75, -10.508], [10.739, 4.449, -10.501], [4.637, 4.463, -10.486], [12.299, 7.124, -10.474], [6.178, 1.788, -10.469], [9.217, 1.762, -10.46], [9.143, 7.052, -10.252], [6.242, 7.056, -10.248], [7.683, 4.546, -10.248], [3.074, 3.553, -9.873], [10.755, 6.213, -9.806], [4.617, 0.88, -9.816], [1.55, 0.88, -9.805], [9.217, 3.562, -9.807], [4.623, 6.227, -9.804], [6.154, 3.572, -9.794], [7.69, 0.89, -9.777], [7.692, 6.22, -9.476], [3.077, 3.554, -7.944], [7.692, 0.89, -7.892], [10.77, 6.215, -7.888], [4.617, 0.891, -7.891], [1.542, 0.892, -7.886], [9.23, 3.553, -7.886], [6.15, 3.557, -7.881], [4.615, 6.22, -7.884], [7.693, 6.219, -7.674], [1.543, 2.669, -7.292], [4.61, 2.667, -7.291], [3.078, 5.324, -7.291], [10.768, 7.992, -7.27], [4.618, 7.996, -7.268], [7.691, 2.667, -7.268], [9.258, 5.313, -7.213], [3.08, 0.034, -7.214], [6.127, 5.317, -7.211], [0.001, 0.002, -5.361], [1.542, 2.667, -5.37], [3.078, 5.327, -5.37], [3.08, 0.02, -5.328], [4.613, 2.667, -5.37], [6.138, 5.321, -5.327], [6.155, 0.001, -5.362], [7.693, 2.664, -5.36], [9.248, 5.32, -5.328], [7.692, 0.888, -4.73], [9.233, 3.544, -4.722], [10.778, 6.22, -4.723], [1.534, 0.895, -4.723], [3.077, 3.553, -4.735], [4.607, 6.221, -4.722], [4.623, 0.895, -4.722], [6.152, 3.544, -4.722], [7.693, 6.217, -4.723], [7.692, 0.888, -2.831], [9.23, 3.553, -2.831], [10.768, 6.217, -2.831], [1.538, 0.888, -2.831], [3.077, 3.553, -2.831], [4.615, 6.217, -2.831], [4.615, 0.888, -2.831], [6.153, 3.553, -2.831], [7.692, 6.217, -2.831], [6.153, 1.776, -2.204], [7.692, 4.441, -2.204], [9.23, 7.105, -2.204], [9.23, 1.776, -2.204], [10.768, 4.441, -2.204], [12.307, 7.105, -2.204], [3.077, 1.776, -2.204], [4.615, 4.441, -2.204], [6.153, 7.105, -2.204], [6.153, 1.776, -0.317], [7.692, 4.441, -0.317], [9.23, 7.105, -0.317], [9.23, 1.776, -0.317], [10.768, 4.441, -0.317], [12.307, 7.105, -0.317], [3.077, 1.776, -0.317], [4.615, 4.441, -0.317], [6.153, 7.105, -0.317], [0.0, 0.0, 0.307], [1.538, 2.664, 0.307], [3.077, 5.329, 0.307], [3.077, 0.0, 0.307], [4.615, 2.664, 0.307], [6.153, 5.329, 0.307], [6.153, 0.0, 0.307], [7.692, 2.664, 0.307], [9.23, 5.329, 0.307], [0.0, 0.0, 2.2], [1.538, 2.664, 2.2], [3.077, 5.329, 2.2], [3.077, 0.0, 2.2], [4.615, 2.664, 2.2], [6.153, 5.329, 2.2], [6.153, 0.0, 2.2], [7.692, 2.664, 2.2], [9.23, 5.329, 2.2], [6.153, 1.776, 2.831], [7.692, 4.441, 2.831], [9.23, 7.105, 2.831], [9.23, 1.776, 2.831], [10.768, 4.441, 2.831], [12.307, 7.105, 2.831], [3.077, 1.776, 2.831], [4.615, 4.441, 2.831], [6.153, 7.105, 2.831], [6.156, 1.774, 4.732], [7.694, 4.439, 4.732], [9.231, 7.104, 4.728], [9.232, 1.774, 4.732], [10.77, 4.438, 4.728], [12.309, 7.104, 4.729], [3.08, 1.772, 4.728], [4.617, 4.438, 4.729], [6.16, 7.106, 4.73], [7.693, 0.885, 5.348], [9.232, 3.551, 5.35], [10.766, 6.215, 5.341], [1.542, 0.889, 5.351], [3.077, 3.547, 5.341], [4.621, 6.217, 5.339], [4.616, 0.885, 5.348], [6.154, 3.551, 5.348], [7.697, 6.216, 5.351], [4.63, 6.221, 7.239], [10.763, 6.214, 7.245], [3.075, 3.54, 7.245], [9.229, 3.548, 7.259], [7.695, 0.884, 7.258], [6.158, 3.55, 7.257], [4.612, 0.883, 7.26], [1.545, 0.89, 7.263], [7.7, 6.212, 7.264], [12.313, 5.326, 7.8], [0.01, 0.002, 7.844], [6.162, 5.329, 7.845], [6.15, -0.008, 7.846], [4.613, 2.66, 7.847], [7.696, 2.66, 7.853], [3.077, -0.006, 7.868], [10.763, 2.667, 7.87], [9.235, 5.317, 7.871], [12.312, 5.326, 9.691], [4.631, 7.97, 9.781], [6.147, 5.346, 9.782], [6.177, 0.002, 9.781], [4.634, 2.674, 9.782], [7.669, 2.646, 9.799], [7.678, 7.98, 9.814], [10.752, 2.688, 9.82], [9.248, 5.294, 9.822], [4.616, 6.212, 10.342], [7.695, 0.865, 10.358], [6.14, 3.559, 10.36], [3.084, 3.585, 10.38], [10.805, 6.197, 10.38], [4.616, 0.883, 10.408], [1.548, 0.904, 10.438], [7.716, 6.208, 10.438], [9.198, 3.528, 10.482], [3.238, 1.989, 12.319], [9.507, 7.13, 12.321], [7.303, 4.485, 12.37], [9.077, 1.399, 12.371], [3.411, 5.506, 12.478], [5.203, 3.806, 16.31], [7.408, 7.812, 16.184], [9.92, 3.958, 16.041], [12.055, 7.889, 16.244], [12.046, 5.241, 19.668], [9.761, 1.28, 19.54], [7.529, 5.247, 19.664], [5.157, 1.147, 19.706], [9.745, 6.571, 23.432], [7.493, 2.599, 23.004], [5.117, 6.637, 22.985], [2.835, 2.558, 22.981]]}, "structure_relaxed_in_r2scan": {"lattice_angstrom": [[9.23, 0.0, 0.0], [4.615, 7.993, 0.0], [1.962, 0.333, 39.481]], "species": ["Sr", "Sr", "Sr", "Sr", "Si", "Si", "Si", "Si", "Si", "Si", "Si", "Si", "Si", "Si", "C", "C", "C", "C", "C", "C", "C", "C", "C", "Si", "Si", "Si", "Si", "Si", "Si", "Si", "Si", "Si", "C", "C", "C", "C", "C", "C", "C", "C", "C", "Si", "Si", "Si", "Si", "Si", "Si", "Si", "Si", "Si", "C", "C", "C", "C", "C", "C", "C", "C", "C", "Si", "Si", "Si", "Si", "Si", "Si", "Si", "Si", "Si", "C", "C", "C", "C", "C", "C", "C", "C", "C", "Si", "Si", "Si", "Si", "Si", "Si", "Si", "Si", "Si", "C", "C", "C", "C", "C", "C", "C", "C", "C", "Si", "Si", "Si", "Si", "Si", "Si", "Si", "Si", "Si", "C", "C", "C", "C", "C", "C", "C", "C", "C", "Si", "Si", "Si", "Si", "Si", "Si", "Si", "Si", "Si", "C", "C", "C", "C", "C", "C", "C", "C", "C", "Si", "Si", "Si", "Si", "Si", "Si", "Si", "Si", "Si", "C", "C", "C", "C", "C", "C", "C", "C", "C", "Si", "Si", "Si", "Si", "Si", "Si", "Si", "Si", "Si", "C", "C", "C", "C", "C", "C", "C", "C", "C", "Sr", "Sr", "Sr", "Sr", "Sr", "Sr", "Sr", "Sr", "Sr", "Sr", "Sr", "Sr", "Sr", "Sr", "Sr", "Sr", "Sr"], "cartesian_positions_angstrom": [[3.084, 3.577, -13.02], [7.689, 3.22, -12.95], [5.153, 7.79, -12.953], [10.258, 7.775, -12.936], [7.695, 6.211, -12.171], [3.078, 1.742, -10.506], [10.741, 4.455, -10.497], [4.646, 4.453, -10.491], [12.311, 7.122, -10.479], [6.173, 1.77, -10.469], [9.213, 1.769, -10.475], [9.144, 7.051, -10.248], [6.241, 7.051, -10.252], [7.693, 4.543, -10.249], [3.077, 3.548, -9.875], [10.756, 6.218, -9.807], [4.611, 0.873, -9.808], [1.545, 0.872, -9.809], [9.221, 3.566, -9.804], [4.63, 6.216, -9.804], [6.166, 3.564, -9.8], [7.694, 0.887, -9.765], [7.692, 6.217, -9.48], [3.076, 3.551, -7.954], [7.691, 0.887, -7.886], [10.767, 6.218, -7.888], [4.616, 0.885, -7.888], [1.538, 0.885, -7.889], [9.227, 3.553, -7.887], [6.156, 3.553, -7.884], [4.616, 6.218, -7.887], [7.691, 6.217, -7.68], [1.542, 2.666, -7.29], [4.61, 2.666, -7.29], [3.076, 5.322, -7.29], [10.766, 7.992, -7.259], [4.616, 7.992, -7.259], [7.692, 2.665, -7.258], [9.253, 5.315, -7.21], [3.076, 0.027, -7.21], [6.13, 5.315, -7.208], [-0.0, -0.0, -5.358], [1.54, 2.665, -5.369], [3.076, 5.326, -5.369], [3.076, 0.018, -5.329], [4.612, 2.665, -5.369], [6.137, 5.32, -5.328], [6.153, -0.001, -5.358], [7.691, 2.664, -5.357], [9.245, 5.32, -5.329], [7.691, 0.888, -4.731], [9.232, 3.545, -4.724], [10.776, 6.218, -4.724], [1.533, 0.894, -4.724], [3.076, 3.552, -4.741], [4.606, 6.219, -4.724], [4.62, 0.894, -4.724], [6.15, 3.545, -4.724], [7.692, 6.217, -4.726], [7.692, 0.888, -2.831], [9.23, 3.553, -2.831], [10.768, 6.217, -2.831], [1.538, 0.888, -2.831], [3.077, 3.553, -2.831], [4.615, 6.217, -2.831], [4.615, 0.888, -2.831], [6.153, 3.553, -2.831], [7.692, 6.217, -2.831], [6.153, 1.776, -2.204], [7.692, 4.441, -2.204], [9.23, 7.105, -2.204], [9.23, 1.776, -2.204], [10.768, 4.441, -2.204], [12.307, 7.105, -2.204], [3.077, 1.776, -2.204], [4.615, 4.441, -2.204], [6.153, 7.105, -2.204], [6.153, 1.776, -0.317], [7.692, 4.441, -0.317], [9.23, 7.105, -0.317], [9.23, 1.776, -0.317], [10.768, 4.441, -0.317], [12.307, 7.105, -0.317], [3.077, 1.776, -0.317], [4.615, 4.441, -0.317], [6.153, 7.105, -0.317], [0.0, 0.0, 0.307], [1.538, 2.664, 0.307], [3.077, 5.329, 0.307], [3.077, 0.0, 0.307], [4.615, 2.664, 0.307], [6.153, 5.329, 0.307], [6.153, 0.0, 0.307], [7.692, 2.664, 0.307], [9.23, 5.329, 0.307], [0.0, 0.0, 2.2], [1.538, 2.664, 2.2], [3.077, 5.329, 2.2], [3.077, 0.0, 2.2], [4.615, 2.664, 2.2], [6.153, 5.329, 2.2], [6.153, 0.0, 2.2], [7.692, 2.664, 2.2], [9.23, 5.329, 2.2], [6.153, 1.776, 2.831], [7.692, 4.441, 2.831], [9.23, 7.105, 2.831], [9.23, 1.776, 2.831], [10.768, 4.441, 2.831], [12.307, 7.105, 2.831], [3.077, 1.776, 2.831], [4.615, 4.441, 2.831], [6.153, 7.105, 2.831], [6.152, 1.777, 4.729], [7.693, 4.444, 4.73], [9.231, 7.109, 4.726], [9.232, 1.777, 4.73], [10.769, 4.442, 4.726], [12.308, 7.108, 4.726], [3.079, 1.777, 4.726], [4.617, 4.442, 4.726], [6.16, 7.11, 4.728], [7.692, 0.891, 5.348], [9.231, 3.555, 5.349], [10.766, 6.219, 5.34], [1.543, 0.893, 5.351], [3.076, 3.552, 5.34], [4.621, 6.222, 5.338], [4.614, 0.889, 5.348], [6.155, 3.554, 5.348], [7.697, 6.22, 5.351], [4.632, 6.228, 7.23], [10.762, 6.222, 7.238], [3.077, 3.548, 7.238], [9.236, 3.558, 7.256], [7.693, 0.891, 7.251], [6.153, 3.556, 7.251], [4.611, 0.888, 7.252], [1.547, 0.898, 7.257], [7.703, 6.223, 7.257], [12.315, 5.336, 7.801], [0.01, 0.01, 7.844], [6.166, 5.336, 7.845], [6.152, 0.0, 7.846], [4.612, 2.665, 7.847], [7.697, 2.671, 7.856], [3.076, 0.002, 7.873], [10.769, 2.674, 7.878], [9.236, 5.326, 7.878], [12.311, 5.333, 9.67], [4.638, 7.975, 9.76], [6.148, 5.361, 9.76], [6.176, 0.008, 9.76], [4.632, 2.684, 9.761], [7.671, 2.656, 9.785], [7.678, 7.987, 9.802], [10.752, 2.702, 9.814], [9.252, 5.3, 9.814], [4.62, 6.222, 10.319], [7.697, 0.871, 10.325], [6.139, 3.57, 10.329], [3.086, 3.599, 10.378], [10.812, 6.206, 10.376], [4.622, 0.894, 10.397], [1.547, 0.909, 10.426], [7.712, 6.218, 10.427], [9.198, 3.536, 10.468], [3.237, 1.989, 12.278], [9.501, 7.139, 12.279], [7.304, 4.486, 12.322], [9.071, 1.423, 12.319], [3.418, 5.519, 12.414], [5.129, 3.725, 16.248], [7.314, 7.716, 16.184], [9.842, 3.882, 16.066], [12.001, 7.865, 16.199], [12.014, 5.234, 19.659], [9.785, 1.211, 19.488], [7.483, 5.168, 19.665], [5.07, 1.066, 19.681], [9.695, 6.555, 23.562], [7.436, 2.538, 22.918], [5.099, 6.644, 22.911], [2.721, 2.568, 22.916]]}}], "notes_on_the_results": {"notes": ["at hole barriers under 0.48 eV the Fermi level is inside r²SCAN's own valence band, whose holes may hold the barrier up", "the search could add or remove atoms at the chemical potentials given, as if from a reservoir, and the interface energy includes what that gained; had the two crystals been their only source, with pure elements left over, the same cells would give 1.36 J/m², or less if those elements reacted in turn"]}, "run_times": ["structure search with the learned potential PET-MAD, 2 runs (147 to 184 atoms): 463 to 706 s each on 16 vCPUs (AMD EPYC).", "r²SCAN relaxation in our DFT code, 2 runs (147 to 184 atoms): 139 to 230 s each on 16 vCPUs (AMD EPYC, Intel Xeon).", "r²SCAN single point in our DFT code (147 atoms): 265 s on 16 vCPUs (AMD EPYC).", "r²SCAN single point in our DFT code (184 atoms): 165 s on 16 vCPUs (AMD EPYC)."]}